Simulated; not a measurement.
{"material": "Ni2ZnGe", "space_group": "Fm-3m (225)", "method": "Plane-wave PAW DFT in our DFT code, on a perfect, fully ordered crystal, which may really be disordered, or stable only at another pressure or temperature. The main method, r²SCAN, relaxed it at 0 K within its space group, and searched its primitive cell for a lower electronic or magnetic state. Its Fermi surface is in r²SCAN, PBEsol, LAK (the meta-GGA of Lebeda, Aschebrock and Kümmel), HSE06 and r²SCAN with spin–orbit coupling, all from that structure and any moments, with no further search. Spin–orbit coupling is left out unless it's named. The interpolated bands were cut into sheets at a row of energies, for a thermal mean at 295 K, and Chambers's formula was summed over the electrons' semiclassical orbits on them, without magnetic breakdown. Except in any section on phonons, the scattering isn't calculated. Every state is assumed to have either the same mean free path λ or the same relaxation time, whose size then cancels from the weak-field Hall coefficient.", "definitions": "The Hall tensor R is that of E = (R B) × J, and is negative for electrons. Its mean is a third of its trace. The Hall density is 1/|eR|, from that mean, and counts the carriers only for a single round pocket. ρλ is the resistivity times an equal path, and its mean is that of the mean conductivity. The Hall mobility is the size of the mean R over the mean resistivity, so in an anisotropic metal it mixes directions. It's left out where the anisotropy is extreme, or puts it above the mobility for every choice of axes. The ballistic conductance is per area of the named plane. x lies along a, y in the plane of a and b, and z at right angles to both.", "tests": "Our tests, as shares of a Hall tensor's largest component (or of 0.5e-10 m³/C, if that is more), for assumed scattering: in the main method, finer meshes and sheets moved about 4,000 metals' tensors at 0 K by a median 0.3%, about one in 100 by over 10%, and the worst by 56%. Our own sum over the triangles stands in for the orbits where the usual sheets failed, where ρλ differs over tenfold between directions, or where the tensors at 0 and 295 K lie very far apart. In PBEsol, VASP with BoltzTraP2 repeated 131 cells of up to 8 atoms within a median 2.5% for equal paths and 5% for equal times, though a tenth were over about 20% off, and the worst 73%. The finer settings moved the mean transverse magnetoresistance at 100 T nm by a median 0.3% of itself and up to 20%, where it's over 0.001%. HSE06's k-mesh is twice as coarse as the others', and neither it nor the phonons' meshes were tested.", "lab_check": "Our Hall coefficients missed their lab check, which was fixed beforehand for equal paths. In 15 nonmagnetic compounds at room temperature, two of them silicides and none an aluminide, the main method's differed from the measured ones by a median 59%, with one sign wrong, and 5 of 14 elements' signs were wrong too. For equal times the compounds' differed by 57%, with no sign wrong. With the phonons' own scattering they differed by 39%, with no sign wrong, in the 14 that gave a value. Most of the measurements are of films or were read off figures, and three doubtful ones were left out. Other studies of three of our worst misses, which we looked for only afterwards, differ from those used by up to tenfold and lie nearer to ours, so these figures may overstate our errors up to twofold.", "doubts": ["Some of these results are doubtful; see the notes after them."], "with_the_phonons'_scattering": {"method": "The linearised Boltzmann equation was solved at 295 K, at each functional's own 0 K lattice and without spin–orbit coupling, with harmonic phonons and their couplings from density-functional perturbation theory. It leaves out thermal expansion, anharmonicity, defects and all other scattering. The mean free path is ρλ over the resistivity, averaged over three axes.", "by_method": {"r²SCAN": {"Hall_coefficient_1e-10_m3_C": 0.961, "resistivity_uohm_cm": 14.2, "mean_free_path_nm": 5.05, "Hall_mobility_cm2_V_s": 6.8, "cell_lengths_A": [5.736, 5.736, 5.736]}, "PBEsol": {"Hall_coefficient_1e-10_m3_C": 0.771, "resistivity_uohm_cm": 16.5, "mean_free_path_nm": 4.33, "Hall_mobility_cm2_V_s": 4.7, "cell_lengths_A": [5.725, 5.725, 5.725]}, "RPBE": {"Hall_coefficient_1e-10_m3_C": 0.391, "resistivity_uohm_cm": 31.0, "mean_free_path_nm": 2.4, "Hall_mobility_cm2_V_s": 1.3, "cell_lengths_A": [5.875, 5.875, 5.875]}}, "the_resistivity's_lab_check": "This method missed its lab check. At room temperature the main method differed from the measured phonon-limited resistivities of 10 compounds by a factor of 1.6 on average (7 too low). Studies of one compound can differ by 70%. It differed from 16 less certain values, most of which include defects' resistance, by a factor of 1.9 on average (15 too low)."}, "Hall_coefficient_at_295_K_for_assumed_scattering_1e-10_m3_C": {"r²SCAN": {"equal_mean_free_paths": 0.501, "equal_relaxation_times": 0.5}, "PBEsol": {"equal_mean_free_paths": 0.483, "equal_relaxation_times": 0.455}, "LAK": {"equal_mean_free_paths": 0.523, "equal_relaxation_times": 0.556}, "HSE06": {"equal_mean_free_paths": 0.513, "equal_relaxation_times": 0.457}, "r²SCAN with spin–orbit coupling": {"equal_mean_free_paths": 0.502, "equal_relaxation_times": 0.516}}, "its_mean_for_equal_paths": {"sign": "All 5 methods with a value have it positive, though they share that assumption.", "range_across_methods_1e-10_m3_C": 0.04, "as_percent_of_their_mean_size": 7.9}, "from_that_mean": {"r²SCAN": {"sign": "as of holes", "Hall_density_1e22_per_cm3": 12.5, "Hall_density_per_atom": 1.47, "Hall_mobility_for_each_nm_of_path_cm2_V_s": 0.698}, "PBEsol": {"sign": "as of holes", "Hall_density_1e22_per_cm3": 12.9, "Hall_density_per_atom": 1.52, "Hall_mobility_for_each_nm_of_path_cm2_V_s": 0.673}, "LAK": {"sign": "as of holes", "Hall_density_1e22_per_cm3": 11.9, "Hall_density_per_atom": 1.41, "Hall_mobility_for_each_nm_of_path_cm2_V_s": 0.728}, "HSE06": {"sign": "as of holes", "Hall_density_1e22_per_cm3": 12.2, "Hall_density_per_atom": 1.43, "Hall_mobility_for_each_nm_of_path_cm2_V_s": 0.715}, "r²SCAN with spin–orbit coupling": {"sign": "as of holes", "Hall_density_1e22_per_cm3": 12.4, "Hall_density_per_atom": 1.47, "Hall_mobility_for_each_nm_of_path_cm2_V_s": 0.699}}, "by_band_in_r²SCAN_for_equal_paths": {"about": "The bands near the Fermi level, upwards in energy, but for those with next to no part. Two that a screw axis sticks together on a face of the zone count as one.", "bands": [{"percent_of_the_conductivity": 13.9, "part_of_the_mean_Hall_coefficient_1e-10_m3_C": 0.321}, {"percent_of_the_conductivity": 44.5, "part_of_the_mean_Hall_coefficient_1e-10_m3_C": 0.311}, {"percent_of_the_conductivity": 41.6, "part_of_the_mean_Hall_coefficient_1e-10_m3_C": -0.131}]}, "magnetoresistance": {"about": "The rise of the resistivity in a field, in % and to no finer than 0.001, for equal paths. It depends only on the field times the path. A mean is over fields and currents along x, y and z. These values have no lab check.", "transverse_mean": {"r²SCAN": {"100 T nm": 0.47, "1000 T nm": 15.0}, "PBEsol": {"100 T nm": 0.44, "1000 T nm": 15.0}, "LAK": {"100 T nm": 0.5, "1000 T nm": 14.0}, "HSE06": {"100 T nm": 0.47, "1000 T nm": 14.0}, "r²SCAN with spin–orbit coupling": {"100 T nm": 0.45, "1000 T nm": 15.0}}, "longitudinal_mean": {"r²SCAN": {"100 T nm": 0.13, "1000 T nm": 5.5}, "PBEsol": {"100 T nm": 0.13, "1000 T nm": 5.6}, "LAK": {"100 T nm": 0.12, "1000 T nm": 5.4}, "HSE06": {"100 T nm": 0.13, "1000 T nm": 5.7}, "r²SCAN with spin–orbit coupling": {"100 T nm": 0.12, "1000 T nm": 5.5}}}, "Fermi_surface": {"r²SCAN": {"rho_lambda_1e-16_ohm_m2": 7.17, "mean_speed_1e5_m_s": 7.09, "ballistic_conductance_1e15_S_m2": {"(001)": 1.06, "(110)": 1.04, "(111)": 1.05}}, "PBEsol": {"rho_lambda_1e-16_ohm_m2": 7.18, "mean_speed_1e5_m_s": 6.64, "ballistic_conductance_1e15_S_m2": {"(001)": 1.06, "(110)": 1.04, "(111)": 1.05}}, "LAK": {"rho_lambda_1e-16_ohm_m2": 7.19, "mean_speed_1e5_m_s": 7.15, "ballistic_conductance_1e15_S_m2": {"(001)": 1.05, "(110)": 1.04, "(111)": 1.05}}, "HSE06": {"rho_lambda_1e-16_ohm_m2": 7.18, "mean_speed_1e5_m_s": 9.87, "ballistic_conductance_1e15_S_m2": {"(001)": 1.05, "(110)": 1.03, "(111)": 1.05}}, "r²SCAN with spin–orbit coupling": {"rho_lambda_1e-16_ohm_m2": 7.19, "mean_speed_1e5_m_s": 7.06, "ballistic_conductance_1e15_S_m2": {"(001)": 1.05, "(110)": 1.04, "(111)": 1.05}}}, "at_0_K": {"Hall_coefficient_1e-10_m3_C": {"r²SCAN": {"equal_mean_free_paths": 0.5, "equal_relaxation_times": 0.497}}, "largest_change_of_a_component_with_finer_meshes_and_sheets_in_r²SCAN": {"equal_mean_free_paths": {"1e-10_m3_C": 0.0, "percent_of_the_largest_component": 0.1}, "equal_relaxation_times": {"1e-10_m3_C": 0.0, "percent_of_the_largest_component": 0.1}}}, "copper_calculated_likewise": {"Hall_coefficient_at_295_K_1e-10_m3_C": {"with_the_phonons'_scattering": {"r²SCAN": -0.399, "PBEsol": -0.389, "RPBE": -0.477}, "equal_mean_free_paths": {"r²SCAN": -0.357, "PBEsol": -0.358, "LAK": -0.35, "HSE06": -0.375}, "equal_relaxation_times": {"r²SCAN": -0.452, "PBEsol": -0.453, "LAK": -0.444, "HSE06": -0.472}}, "transverse_magnetoresistance_at_100_T_nm_percent": {"r²SCAN": 0.027, "PBEsol": 0.027, "LAK": 0.027, "HSE06": 0.028}}, "structure_in_r²SCAN": {"conventional_cell": {"lengths_A": [5.7356, 5.7356, 5.7356], "angles_deg": [90.0, 90.0, 90.0]}, "primitive_vectors_A": [[0.0, 2.8678, 2.8678], [2.8678, 0.0, 2.8678], [2.8678, 2.8678, 0.0]], "fractional_sites": [["Ni", 0.25, 0.25, 0.25], ["Ni", 0.75, 0.75, 0.75], ["Zn", 0.0, 0.0, 0.0], ["Ge", 0.5, 0.5, 0.5]]}, "notes_on_the_results": {"doubts": ["In HSE06 the program warned of a possible lower state, with a gap or unpaired spins, though true metals can get that warning too. None was searched for."]}, "run_times": ["r²SCAN relaxation of the crystal, with a search for lower electronic states, in our DFT code (4 atoms): 37 s on 32 vCPUs (AMD EPYC 9755).", "r²SCAN Fermi sheets at 295 K, with their orbits in a magnetic field, in our DFT code (4 atoms): 116 s on 16 vCPUs (Intel Xeon).", "r²SCAN Fermi sheets at 0 K, with their orbits in a magnetic field, in our DFT code, 2 runs (4 atoms): 11 to 14 s each on 16 vCPUs (AMD EPYC, AMD EPYC 9755).", "PBEsol Fermi sheets at 295 K, with their orbits in a magnetic field, in our DFT code (4 atoms): 43 s on 16 vCPUs (AMD EPYC).", "LAK Fermi sheets at 295 K, with their orbits in a magnetic field, in our DFT code (4 atoms): 75 s on 16 vCPUs (Intel Xeon).", "HSE06 Fermi sheets at 295 K, with their orbits in a magnetic field, in our DFT code (4 atoms): 50 s on 16 vCPUs (Intel Xeon).", "r²SCAN with spin–orbit coupling Fermi sheets at 295 K, with their orbits in a magnetic field, in our DFT code (4 atoms): 65 s on 16 vCPUs (AMD EPYC).", "r²SCAN phonons and their Hall coefficient, in our DFT code (4 atoms): 1,056 s on 32 vCPUs (Intel Xeon).", "PBEsol relaxation of the crystal, with a search for lower electronic states, in our DFT code (4 atoms): 26 s on 32 vCPUs (AMD EPYC 9755).", "PBEsol phonons and their Hall coefficient, in our DFT code (4 atoms): 1,286 s on 32 vCPUs (AMD EPYC 9755).", "RPBE relaxation of the crystal, with a search for lower electronic states, in our DFT code (4 atoms): 23 s on 32 vCPUs (Intel Xeon).", "RPBE phonons and their Hall coefficient, in our DFT code (4 atoms): 516 s on 32 vCPUs (AMD EPYC)."]}